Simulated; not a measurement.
{"formula": "MgPdIr2O6", "space_group": "Cmmm", "property": "plasma frequency and Fermi velocity", "method": {"name": "r²SCAN", "program": "The DFT code and BoltzTraP2 26.3.1", "known_error": "In our tests on 28 metals, its plasma frequencies missed the measured ones by 13% in the median and were mostly too high, most of all in the magnets Fe and FeSn, at 1.7 and 2.6 times the measured."}, "notes": ["BoltzTraP2 interpolated the bands from 335 irreducible k-points. The sums over the Fermi surface are at 300 K, without spin–orbit coupling. The plasma frequency is Drude's, unscreened. All electrons are taken to have one mean free path λ, which isn't calculated. Correlations that make electrons heavier are left out.", "These are the figures of the magnetic order that is given, and can change much with that order.", "The remaining notes are on the crystal's structure and ground state.", "Without a U, r²SCAN can turn an insulating oxide or halide with moments into a metal.", "The magnetic orders were compared without spin–orbit coupling, which is strong on Ir, and can change which is lowest.", "r²SCAN can give a metal moments that are too large, or that the real one lacks, and can choose the wrong order."], "caution": "The crystal's structure or ground state is in some doubt; see the notes after the results.", "values": {"plasma_frequency_eV": 1.85, "rms_fermi_velocity_1e5_m_per_s": 1.86, "resistivity_times_mean_free_path_1e-16_ohm_m2": 29.8, "lowest_plasma_frequency_eV": 1.31, "highest_plasma_frequency_eV": 2.22, "resistivity_times_mean_free_path_along_best_axis_1e-16_ohm_m2": 22.6, "resistivity_times_mean_free_path_along_worst_axis_1e-16_ohm_m2": 49.6, "spin_polarisation_of_current_percent": -42}, "structure": {"cell": {"a": 7.082, "b": 9.921, "c": 3.177}, "sites": [["Mg", "2a", 0, 0, 0], ["Pd", "2b", 0.5, 0, 0], ["Ir", "4f", 0.25, 0.25, 0.5], ["O", "4j", 0, 0.1515, 0.5], ["O", "8p", 0.2057, 0.3674, 0]], "relaxed_in": "r²SCAN", "starting_structure": "a calculated one from the Open Quantum Materials Database"}, "ground_state": {"method": "r²SCAN", "program": "dft", "energy_above_hull_meV_per_atom": 91, "magnetic_order": "ferromagnetic"}, "notes_on_the_results": {"notes": ["The plasma frequency is 2.22 eV along c, 1.89 along a and 1.31 along b, with a root mean square of 1.85.", "The resistivity times λ is 22.6 × 10⁻¹⁶ Ω m² along c, 27.5 along a and 49.6 along b, with a harmonic mean of 29.8.", "The mean plasma frequency is 1.00 eV for the majority spin and 1.55 eV for the minority spin, which add in squares. In these sums the two spins have 0.06 and 0.36 states per eV and atom, with root-mean-square velocities of 2.60 and 1.70 × 10⁵ m/s. With one relaxation time, the current's spin polarisation is 42%, in favour of the minority spin.", "The remaining notes are on the crystal's structure and ground state.", "Spin–orbit coupling takes the ground state's density of states at the Fermi level from 0.41 to 0.57 per eV per atom. So large a change may come from a sharp peak, and is then unreliable.", "Spin–orbit coupling takes the ground state's largest spin moment from 0.42 to 0.29 μB."]}, "run_times": {"this_property": ["r²SCAN single point with band energies, 3 runs (10 atoms, 768 k-points, spin-polarised): from 15 s (bands at 120 k-points) to 22 s (bands at 320 k-points) on 16 vCPUs (AMD EPYC), summing to 57 s.", "BoltzTraP2, band interpolation and Boltzmann transport, 2 runs (10 atoms, 8 bands): 4 s (120 irreducible k-points) and 4 s (335 irreducible k-points) on 4 vCPUs (AMD EPYC).", "Together these used 16 vCPU-minutes."]}}